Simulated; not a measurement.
{"property": "core-level binding energies and their shifts (XPS)", "surface": "bare Cu(100)", "species": "N2O (nitrous oxide), after a reaction on the surface. It is split into N2 (bonded to the surface's Cu) and O (bonded to the surface's Cu). Within the adsorbate 1 N–O bond opened.", "structure_from": "r²SCAN+rVV10 in our DFT code relaxed it, after a search with a learned potential. That search was for the whole adsorbate and met this product on the way, so other products may lie lower, and the barrier to it wasn't calculated. In that functional it lies at -3.07 eV from the clean slab and the free adsorbate.", "series": ["Core levels of the products of the adsorption of oxidants on bare Cu(100), changing the oxidant"], "slab": "The slab was cut from the bulk crystal, with 4 atomic layers. The lowest 2 are held at the bulk's places. Here its cell has 64 Cu, 2 N and O in all, on 1.01 nm², which makes 0.99 of the added species per nm².", "definition": "A binding energy is the energy that takes one electron out of that atom's core shell, with the other electrons relaxed and the nuclei held, as in the main line of an X-ray photoelectron spectrum (XPS). It counts from the Fermi level. For a shift from a gas, the clean face's work function is added. A shift is this line less the other, so that a positive one is a higher binding energy. Its initial-state part is the change in the depth of the shell's Kohn–Sham level without a hole, and its final-state part is the rest, which is negative where the hole is better screened. Satellites, multiplets and vibrations are left out.", "method": "Plane-wave PAW DFT in VASP 6.6.1, in r²SCAN, RPBE and PBEsol, all on that one structure, with a cutoff of 450 eV, real-space projectors, Gaussian smearing of 0.15 eV, a shifted 4×4 mesh, and the Coulomb kernel cut off across the vacuum. The PAW files are Cu, N_GW and O. Each energy is the difference of two self-consistent total energies, with and without the hole (ΔSCF). The hole is spherical and has no spin, and the rest of the core is frozen. The runs have no spin. The electron goes to the Fermi level. Our own classical correction, for a charge and its mirror image with the calculated dipole, takes out the repulsion of the hole's periodic images. Charges are Bader's, from critic2, and count the hole's own. They're only a rough guide to a shift, since a hole makes its atom's basin swell, and the border between two atoms of one element moves easily. So a species' gain of Bader electrons overstates what the hole draws from the slab, most of all where its atom is bonded to the surface. A bond here is a distance within about 0.4 Å of the sum of two covalent radii.", "scale": "The calculation gives only differences, so each functional is made to match one measured line of each element, which no shift depends on: O 1s at 539.9 eV in H2O gas (as given by Ozaki et al., 2016); N 1s at 405.52 eV in NH3 gas (as given by Jana and Herbert, 2023); Cu 2p3/2 at 932.7 eV from the Fermi level in copper (as given by the X-Ray Data Booklet).", "known_errors": "Our lab check was on faces of metals, clean and with atoms or small molecules. r²SCAN missed 19 measured shifts of the substrate's own top atoms by 0.07 eV on average, or 20% of their mean size (RPBE by 0.06 eV and PBEsol by 0.06 eV), and by 0.1 at most, and had the right sign in 15 of the 15 of 0.2 eV or more. It missed 34 binding energies by 0.20 eV on average, or 0.05% (RPBE by 0.26 eV and PBEsol by 0.27 eV), and by 0.7 at most. In a change of those from one species or surface to another it missed by 0.29 eV, or 23% of the changes' mean size. That met our own marks. On the molecules by which we chose the PAW files, r²SCAN's shifts differed on average from those of all-electron PySCF, whose whole core relaxes, by 0.03 eV for O (2%; 8 molecules; 0.05 eV in the final-state part alone), 0.04 eV for N (1%; 8 molecules; 0.02 eV in the final-state part alone) and 0.09 eV for Cu (16%; 3 molecules; 0.10 eV in the final-state part alone). In tests on Al, Cu or Ru, a line moved by 0.02 eV on average and 0.07 at most with the holes twice as far apart, at the same coverage (6 holes, in PBEsol); by 0.01 eV on average and 0.02 at most with a finer k-mesh (6 holes, in PBEsol); by 0.04 eV on average and 0.14 at most with a cutoff of 600 eV and exact projectors (6 holes, in r²SCAN). At the top of a tall species the holes' distance moved one by 0.11 eV. No thicker slab of a metal was tested. No shift of a surface species from a free molecule was checked against measurements, and such a one also has the error of the face's vacuum level. The lines are for this coverage, and include the field of the species in the other cells. In three PBEsol tests outside metals, a quarter of the coverage moved a line by 0.14 to 0.37 eV, or 14 to 27% of the species' change to the vacuum level. A line also depends on its structure: bonds 0.02 Å shorter moved one molecule's Hf 4f by 0.22 eV.", "substrate": {"about": "Its own lines are of a hole in a supercell of 64 atoms of the bulk crystal, at the slab's calculated lattice. The scales' crystals have lattices of their own, so even a pure metal's line can differ a little from the one that sets its scale.", "binding_energy_eV": {"Cu 2p3/2": {"r²SCAN": 932.8, "RPBE": 932.81, "PBEsol": 932.81}}, "clean_face's_work_function_eV": {"r²SCAN": 4.59, "RPBE": 4.37, "PBEsol": 4.68}, "work_function_with_the_species_in_r²SCAN_eV": 4.54}, "lines": [{"line": "O 1s", "atom": "O1", "which_is": "O, bonded to 4 Cu of the surface", "atoms_like_it_with_itself": 1, "bond_lengths_ang": {"surface Cu": [1.96, 1.97, 1.97, 1.97]}, "height_over_the_clean_face's_outermost_heavy_atom_ang": 0.8, "binding_energy_eV": {"r²SCAN": 529.26, "RPBE": 529.37, "PBEsol": 529.59}, "shifts": [{"from": "free N2O's O bonded to N", "eV": {"r²SCAN": -7.95, "RPBE": -7.9, "PBEsol": -7.54}, "initial-state_part_in_r²SCAN_eV": -2.41, "final-state_part_in_r²SCAN_eV": -5.54}], "in_r²SCAN": {"bader_charge_without_and_with_the_hole_e": [-1.06, -0.76], "species'_gain_of_bader_electrons_with_the_hole": 0.71, "correction_for_the_hole's_images_already_included_eV": 0.0}}, {"line": "N 1s", "atom": "N2", "which_is": "N in N2, bonded to N, and to Cu of the surface", "atoms_like_it_with_itself": 1, "bond_lengths_ang": {"N": [1.1], "surface Cu": [1.96]}, "height_over_the_clean_face's_outermost_heavy_atom_ang": 2.1, "binding_energy_eV": {"r²SCAN": 400.65, "RPBE": 400.41, "PBEsol": 400.59}, "shifts": [{"from": "free N2O's N bonded to N", "eV": {"r²SCAN": -3.28, "RPBE": -3.49, "PBEsol": -3.2}, "initial-state_part_in_r²SCAN_eV": 1.34, "final-state_part_in_r²SCAN_eV": -4.62}], "in_r²SCAN": {"bader_charge_without_and_with_the_hole_e": [-0.35, -0.79], "species'_gain_of_bader_electrons_with_the_hole": 0.98, "correction_for_the_hole's_images_already_included_eV": 0.0}}, {"line": "N 1s", "atom": "N3", "which_is": "N in N2, bonded to N", "atoms_like_it_with_itself": 1, "bond_lengths_ang": {"N": [1.1]}, "height_over_the_clean_face's_outermost_heavy_atom_ang": 3.2, "binding_energy_eV": {"r²SCAN": 399.66, "RPBE": 399.48, "PBEsol": 399.6}, "shifts": [{"from": "free N2O's N bonded to N", "eV": {"r²SCAN": -4.27, "RPBE": -4.42, "PBEsol": -4.19}, "initial-state_part_in_r²SCAN_eV": 0.86, "final-state_part_in_r²SCAN_eV": -5.13}], "in_r²SCAN": {"bader_charge_without_and_with_the_hole_e": [0.23, -0.63], "species'_gain_of_bader_electrons_with_the_hole": 1.06, "correction_for_the_hole's_images_already_included_eV": 0.0}}, {"line": "Cu 2p3/2", "atom": "Cu4", "which_is": "surface Cu bonded to 8 Cu, and to O of the species", "atoms_like_it_with_itself": 4, "bond_lengths_ang": {"Cu": "2.48 to 2.61", "species O": [1.97]}, "height_over_the_clean_face's_outermost_heavy_atom_ang": 0.1, "binding_energy_eV": {"r²SCAN": 932.34, "RPBE": 932.36, "PBEsol": 932.36}, "shifts": [{"from": "the substrate's own line", "eV": {"r²SCAN": -0.46, "RPBE": -0.45, "PBEsol": -0.45}, "initial-state_part_in_r²SCAN_eV": -0.52, "final-state_part_in_r²SCAN_eV": 0.06}], "in_r²SCAN": {"bader_charge_without_and_with_the_hole_e": [0.22, 0.69], "correction_for_the_hole's_images_already_included_eV": 0.0}}, {"line": "Cu 2p3/2", "atom": "Cu5", "which_is": "surface Cu bonded to 8 Cu, and to N of the species", "atoms_like_it_with_itself": 1, "bond_lengths_ang": {"Cu": "2.53 to 2.58", "species N": [1.96]}, "height_over_the_clean_face's_outermost_heavy_atom_ang": 0.1, "binding_energy_eV": {"r²SCAN": 932.82, "RPBE": 932.82, "PBEsol": 932.83}, "shifts": [{"from": "the substrate's own line", "eV": {"r²SCAN": 0.01, "RPBE": 0.01, "PBEsol": 0.02}, "initial-state_part_in_r²SCAN_eV": 0.01, "final-state_part_in_r²SCAN_eV": 0.0}], "in_r²SCAN": {"bader_charge_without_and_with_the_hole_e": [0.19, 0.65], "correction_for_the_hole's_images_already_included_eV": 0.0}}], "agreement_of_the_functionals": {"shifts_whose_sign_they_agree_on": 4, "shifts_whose_sign_they_disagree_on": 0, "other_shifts_within_0.1_eV_of_zero_in_one_or_more": 1, "their_mean_span": "0.19 eV, or 6% of the shifts' mean size"}, "clean_face's_top_atoms'_binding_energies_in_r²SCAN_eV": ["Cu bonded to 8 Cu, 0.0 Å deep: 932.43", "Cu bonded to 12 Cu, 1.7 Å deep: 932.76"], "structure": {"about": "In Å, with z along the outward normal. The atoms with lines are numbered, and the rest of the species and the slab's nearest atoms follow.", "cell_ang": [[10.07, 0.0, 0.0], [0.0, 10.07, 0.0], [0.0, 0.0, 19.0]], "atoms": ["O1 0.00 0.00 0.00", "N2 -1.22 3.73 1.26", "N3 -1.19 3.70 2.36", "Cu4 -1.29 -1.28 -0.76", "Cu5 -1.28 3.79 -0.69", "Cu -1.29 1.24 -0.79", "Cu 1.28 1.28 -0.77", "Cu 1.28 -1.29 -0.76", "Cu -1.27 -3.76 -0.86", "Cu -2.52 -2.50 -2.55", "Cu -3.79 -1.26 -0.85", "Cu -2.52 0.00 -2.57", "Cu 0.00 -2.51 -2.57", "Cu -2.50 2.52 -2.53", "Cu -2.52 5.02 -2.56", "Cu -3.82 3.78 -0.84", "Cu -0.02 5.02 -2.56", "Cu -0.02 2.52 -2.54", "Cu 1.29 3.79 -0.85", "Cu 0.00 0.00 -2.64", "Cu -3.78 -3.78 -0.84", "Cu 1.26 6.28 -0.85", "Cu -3.80 1.27 -0.85", "Cu 2.50 0.00 -2.56"]}, "run_times": ["the ground state of a slab in VASP, in PBEsol and then RPBE and then r²SCAN (67 atoms): 1,681 s on 16 vCPUs (Intel Xeon).", "a core hole of a slab in VASP, in PBEsol and then RPBE and then r²SCAN, 5 runs (67 atoms): 1,106 to 2,735 s each on 16 vCPUs (AMD EPYC, Intel Xeon)."]}